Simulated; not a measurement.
{"formula": "W3Te2Se4", "space_group": "P3m1", "property": "band gap under pressure", "method": {"name": "r²SCAN+rVV10, from cells of slightly less and more volume with the shape and atoms relaxed, at 0 K", "program": "dft", "known_error": "In our tests of r²SCAN on nine mostly stiff crystals without moments, the gap's dE/d ln V was on average 1.0 eV from the measured one and its dE/dP 7 meV per GPa, though a soft crystal's error per GPa can be many times that."}, "notes": ["Its molecules, chains or layers are only weakly bound to one another, so the modulus, and any slope per GPa, is rough.", "The slopes leave out spin–orbit coupling, which can change them.", "The remaining notes are on the crystal's structure and ground state.", "Without spin–orbit coupling, a narrow gap in r²SCAN+rVV10 of a compound of Sb, Te, Hg or Tl can be too wide as well as too narrow.", "With spin–orbit coupling a gap in r²SCAN+rVV10 is usually too narrow, so it needn't be nearer the real one than the gap without."], "caution": "Some of these results are doubtful; see the notes after them.", "values": {"gap_slope_with_pressure_meV_per_GPa": 56.2, "gap_slope_with_log_volume_eV": -1.9, "least_direct_gap_slope_with_log_volume_eV": -1.9, "hydrostatic_bulk_modulus_GPa": 33.8}, "structure": {"cell": {"a": 3.373, "c": 20.928}, "sites": [["W", "1a", 0, 0, 0], ["W", "1a", 0, 0, 0.3598], ["W", "1b", "1/3", "2/3", 0.6708], ["Te", "1b", "1/3", "2/3", 0.0892], ["Te", "1b", "1/3", "2/3", 0.9108], ["Se", "1a", 0, 0, 0.5925], ["Se", "1a", 0, 0, 0.7492], ["Se", "1b", "1/3", "2/3", 0.2814], ["Se", "1b", "1/3", "2/3", 0.4381]], "relaxed_in": "r²SCAN+rVV10", "starting_structure": "a calculated one from the Alexandria database"}, "ground_state": {"method": "r²SCAN+rVV10", "program": "dft", "energy_above_hull_meV_per_atom": 50, "band_gap_eV": 0.79, "band_gap_with_spin_orbit_eV": 0.55, "magnetic_order": "none"}, "notes_on_the_results": {"notes": ["With 2% less and more volume (steps of 0.02 in ln V), and the shape and atoms relaxed, the pressure changes by +0.78 and −0.58 GPa, which is a bulk modulus of 33.8 GPa. Each 1% of volume changes a by 0.12% and c by 0.75%.", "The r²SCAN+rVV10 gap changes by +38 meV when squeezed and by −38 meV when stretched, so dE/d ln V is −1.90 eV and dE/dP is 56.2 meV per GPa.", "The gap stays direct, so the least direct gap has nearly the same slope.", "A small strain leads to a lower energy, so the structure may be unstable, and these results are for it with its symmetry kept."]}, "run_times": {"this_property": ["r²SCAN+rVV10 relaxation in a fixed cell, 5 runs (9 atoms, 242 k-points): from 9 s (1 step) to 20 s (5 steps) on 16 vCPUs (AMD EPYC), summing to 71 s.", "r²SCAN+rVV10 single point with band energies, 3 runs (9 atoms): from 18 s (98 k-points, bands at 29 k-points) to 21 s (144 k-points, bands at 29 k-points) on 4 vCPUs (AMD EPYC), summing to 59 s.", "Together these used 23 vCPU-minutes."]}}